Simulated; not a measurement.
{"formula": "YOF", "space_group": "R-3m", "property": "a dopant's or impurity's charge states, levels and formation energy", "of": {"defect": "C on Y's site"}, "series": ["Guests on Y's site in YOF (R-3m)", "C on Y's site in different crystals"], "results": {"r²SCAN": {"method": {"name": "r²SCAN supercell at one k-point, searched from several starting structures in PBEsol, corrected for its size, and set against HSE06's band edges, with the energies of the states that are stable or nearly so from a larger supercell of 132 atoms", "program": "VASP 6.6.1 for the supercells and the alignment of the band edges, and our DFT code for the host's permittivities, gap in HSE06 and competing phases, with our own scripts for the search, the relaxations and the size correction", "known_error": "As it's run here, 16 levels of single donors were 0.12 eV from measured ones on average, or 39% of their mean depth. It gave no value for 4 more, which may be the harder ones. The tests of the method as it's run here weren't blind: the calculation, and our rules for which values count, were refined after results on those cases had been seen, though nothing was fitted to them. With earlier builds and no larger supercell, a blind test missed our pass mark on 20 donors, whose depths were 0.15 eV from measured ones on average (75% of the mean depth). Formation energies were checked only for 8 interstitial 3d metals in Si, and were 0.43 eV (16%) from measured ones on average, and mostly too low.", "formation_energies": "They are VASP's, all lowered by 0.25 eV, which is our DFT code's difference from it on single points at a charge of +1, each with its own elements. That is because VASP's PAW files here are lighter. At a charge of −2 the shifted energy still lies about 0.16 eV below our DFT code's."}, "values": {"host_band_gap_in_HSE06_eV": 6.64, "stable_charges": [1, -1, -2, -3, -4, -5], "transition_levels": [{"charges": "+1/-1", "above_valence_band_eV": 4.38, "below_conduction_band_eV": 2.26}, {"charges": "-1/-2", "above_valence_band_eV": 5.14, "below_conduction_band_eV": 1.5}, {"charges": "-2/-3", "above_valence_band_eV": 5.16, "below_conduction_band_eV": 1.48}, {"charges": "-3/-4", "above_valence_band_eV": 5.5, "below_conduction_band_eV": 1.14}, {"charges": "-4/-5", "above_valence_band_eV": 6.27, "below_conduction_band_eV": 0.37}], "formation_energy_with_fermi_level_at_valence_band_top_eV": {"+1": -0.35, "0": 4.5, "-1": 8.41, "-2": 13.56, "-3": 18.71, "-4": 24.21, "-5": 30.48}, "formation_energy_with_fermi_level_in_mid_gap_eV": 2.97, "growth_for_these_energies": {"favours_the_defect": "most", "chemical_potentials_from_elements_at_0_K_eV": {"C": 0.0, "Y": -6.25}, "in_equilibrium_with": ["elemental C", "solid Y₂O₂(CO₃) (structure by analogy)", "solid Y₃O₂F₅ (structure by analogy)"]}, "unpaired_electrons": {"+1": 0, "-1": 0, "-2": 1, "-3": 2, "-4": 1, "-5": 0}, "capture_of_a_carrier": {"charge_before": -1, "captures": "hole", "zero_phonon_line_eV": 3.92, "relaxation_energy_eV": 2.52, "mean_phonon_energy_meV": null, "huang_rhys_factor": null, "classical_barrier_to_nonradiative_capture_eV": null, "emission_peak_if_radiative_eV": 1.4, "emission_width_at_300_K_eV": null}}, "bader_charges": {"method": "Bader's partition of r²SCAN's density in our DFT code, on VASP's structures and spins, in units of e. They are usually much smaller than formal charges.", "by_the_cell's_charge": {"+1": {"guest": 2.33, "atom_that_it_replaces": 2.29, "nearest_neighbours": [{"element": "O", "count": 3, "mean_charge": -1.31, "in_the_perfect_crystal": -1.44}]}, "−1": {"guest": 1.11, "atom_that_it_replaces": 2.29, "nearest_neighbours": [{"element": "O", "count": 2, "mean_charge": -1.34, "in_the_perfect_crystal": -1.44}]}, "−2": {"guest": 0.49, "atom_that_it_replaces": 2.29, "nearest_neighbours": [{"element": "O", "count": 2, "mean_charge": -1.32, "in_the_perfect_crystal": -1.44}]}, "−3": {"guest": -0.07, "atom_that_it_replaces": 2.29, "nearest_neighbours": [{"element": "O", "count": 1, "mean_charge": -1.26, "in_the_perfect_crystal": -1.44}]}, "−4": {"guest": -0.51, "atom_that_it_replaces": 2.29, "nearest_neighbours": [{"element": "O", "count": 1, "mean_charge": -1.27, "in_the_perfect_crystal": -1.44}]}, "−5": {"guest": -1.15, "atom_that_it_replaces": 2.29, "nearest_neighbours": [{"element": "O", "count": 1, "mean_charge": -1.21, "in_the_perfect_crystal": -1.44}]}}}, "second_code": {"method": "Our DFT code repeated the stable states in r²SCAN as single points on VASP's structures and spins, with its own PAW files and its own energies of the elements. It then searched each for a lower electronic state, with the spin free and the atoms held. The structures, the band edges, any change in a larger supercell and any hydrogen-like estimate are taken from the first calculation, so those aren't checked.", "levels_above_valence_band": {"(+1/−1)": {"VASP_eV": 4.38, "dft_eV": 4.44, "difference_as_percent_of_the_gap": 0.9}, "(−1/−2)": {"VASP_eV": 5.14, "dft_eV": 5.19, "difference_as_percent_of_the_gap": 0.7}, "(−2/−3)": {"VASP_eV": 5.16, "dft_eV": 5.12, "difference_as_percent_of_the_gap": -0.5}, "(−3/−4)": {"VASP_eV": 5.5, "dft_eV": 5.49, "difference_as_percent_of_the_gap": -0.1}, "(−4/−5)": {"VASP_eV": 6.27, "dft_eV": 6.25, "difference_as_percent_of_the_gap": -0.3}}, "formation_energy_from_the_elements_in_mid_gap": {"VASP_eV": 9.47, "dft_eV": 9.22, "difference_as_percent": -2.7}, "search_by_charge": {"+1": "It found no state more than 0.05 eV lower.", "−1": "It found no state more than 0.05 eV lower.", "−2": "It found no state more than 0.05 eV lower.", "−3": "It found no state more than 0.05 eV lower.", "−4": "It found no state more than 0.05 eV lower.", "−5": "It found no state more than 0.05 eV lower."}}, "g0w0": {"method": "Our DFT code ran G₀W₀ from r²SCAN, without spin–orbit coupling, on the host's own cell, with a k-mesh of 8×8×4, and on the defect's closed shells, with the supercell's 66 sites and one k-point. A closed shell's quasiparticle gives the level with the atoms held, and our own code corrects that for the cell's size, taking its charge as a point. VASP's energy of the relaxation that follows is added where an electron leaves, and subtracted where one arrives. A level that takes several electrons at once is the mean of its steps. These levels weren't converged in the cell's size or checked against measurements, and a d or f level can depend strongly on the functional from which G₀W₀ starts.", "host's_gap_eV": 7.62, "levels": {"(+1/−1)": {"r²SCAN's_level_as_percent_of_HSE06's_gap": 66, "G₀W₀'s_level_above_its_valence_band_eV": 5.03, "as_percent_of_its_gap": 66, "steps": [{"from_charge": 1, "to_charge": 0, "G₀W₀'s_level_with_the_atoms_held_eV": 7.44, "r²SCAN's_relaxation_energy_eV": 1.63, "change_in_a_larger_supercell_eV": -0.03}, {"from_charge": -1, "to_charge": 0, "G₀W₀'s_level_with_the_atoms_held_eV": 1.75, "r²SCAN's_relaxation_energy_eV": 2.52, "change_in_a_larger_supercell_eV": 0.02}]}, "(−1/−2)": {"r²SCAN's_level_as_percent_of_HSE06's_gap": 77, "G₀W₀'s_level_above_its_valence_band_eV": 5.91, "as_percent_of_its_gap": 78, "steps": [{"from_charge": -1, "to_charge": -2, "G₀W₀'s_level_with_the_atoms_held_eV": 7.28, "r²SCAN's_relaxation_energy_eV": 1.36, "change_in_a_larger_supercell_eV": -0.01}]}, "(−4/−5)": {"r²SCAN's_level_as_percent_of_HSE06's_gap": 94, "G₀W₀'s_level_above_its_valence_band_eV": 6.85, "as_percent_of_its_gap": 90, "steps": [{"from_charge": -5, "to_charge": -4, "G₀W₀'s_level_with_the_atoms_held_eV": 5.09, "r²SCAN's_relaxation_energy_eV": 1.52, "change_in_a_larger_supercell_eV": 0.24}]}}}}, "HSE06": {"method": {"name": "HSE06 supercell at one k-point, with the atoms relaxed from where r²SCAN left them after a search in PBEsol, and corrected for its size, with r²SCAN's changes of energy in a larger supercell of 132 atoms", "program": "Our DFT code, after the semilocal runs in VASP 6.6.1, with our own scripts for the search, the relaxations and the size correction", "known_error": "As it's run here, 19 levels of single donors were 0.10 eV from measured ones on average, or 32% of their mean depth. It gave no value for 1 more, which may be the harder ones. The tests of the method as it's run here weren't blind: the calculation, and our rules for which values count, were refined after results on those cases had been seen, though nothing was fitted to them. With an earlier build of VASP, no larger supercell and the atoms held, a blind test missed our pass mark on 20 donors, whose depths were 0.13 eV from measured ones on average (59% of the mean depth)."}, "values": {"host_band_gap_eV": 6.64, "stable_charges": [1, -1, -3, -4, -5], "further_charges_may_be_stable": true, "transition_levels": [{"charges": "+1/-1", "above_valence_band_eV": 4.6, "below_conduction_band_eV": 2.04}, {"charges": "-1/-3", "above_valence_band_eV": 5.33, "below_conduction_band_eV": 1.31}, {"charges": "-3/-4", "above_valence_band_eV": 5.58, "below_conduction_band_eV": 1.06}, {"charges": "-4/-5", "above_valence_band_eV": 6.32, "below_conduction_band_eV": 0.32}]}}, "DD-RSH-CAM": {"method": {"name": "DD-RSH-CAM supercell at one k-point, with the atoms relaxed from where r²SCAN left them after a search in PBEsol, and corrected for its size, with r²SCAN's changes of energy in a larger supercell of 132 atoms", "program": "Our DFT code, after the semilocal runs in VASP 6.6.1, with our own scripts for the search, the relaxations and the size correction", "known_error": "As it's run here, 20 levels of single donors were 0.15 eV from measured ones on average, or 50% of their mean depth, and mostly too deep. The tests of the method as it's run here weren't blind: the calculation, and our rules for which values count, were refined after results on those cases had been seen, though nothing was fitted to them. With an earlier build of VASP, no larger supercell and the atoms held, a blind test missed our pass mark on 17 donors, whose depths were 0.19 eV from measured ones on average (79% of the mean depth)."}, "values": {"host_band_gap_eV": 8.52, "stable_charges": [1, -1, -3, -4, -5], "transition_levels": [{"charges": "+1/-1", "above_valence_band_eV": 5.95, "below_conduction_band_eV": 2.58}, {"charges": "-1/-3", "above_valence_band_eV": 6.64, "below_conduction_band_eV": 1.89}, {"charges": "-3/-4", "above_valence_band_eV": 6.88, "below_conduction_band_eV": 1.64}, {"charges": "-4/-5", "above_valence_band_eV": 7.61, "below_conduction_band_eV": 0.92}]}}}, "agreement": "The functionals r²SCAN, HSE06 and DD-RSH-CAM agree that this defect can turn positive (a donor level) or negative (an acceptor level), but not on its charges: in r²SCAN it is stable at a charge of +1, −1, −2, −3, −4 and −5; in HSE06 and DD-RSH-CAM at +1, −1, −3, −4 and −5. A level counts here however deep it is, and needn't dope the crystal. Further charges may be stable in HSE06. Of the levels that can be compared, (−4/−5) differs most: r²SCAN, HSE06 and DD-RSH-CAM put it 94%, 95% and 89% of the way up their gaps, and differ by 6% of the gap. These results aren't independent: the hybrids start from r²SCAN's structures and spins, or from each other's, and try no other charge, and r²SCAN takes HSE06's band edges.", "formation_energy_from_the_elements_in_mid_gap": {"about": "The guest comes from its element at 0 K, and any atom that it replaces returns to its own, so no compound limits their chemical potentials. The Fermi level is in the middle of HSE06's gap, and each method has its own lowest charge there. The elements have r²SCAN's structures and magnetic orders in each method, but for weak moments and moves worth under 0.05 eV, and any change that r²SCAN found in a larger supercell is added in each. Unless it's noted otherwise, the r²SCAN and rev-vdW-DF2 values are VASP's, shifted by our DFT code's difference from it on single points in r²SCAN. The HSE06 value comes from the same code and supercells as its levels, with no dispersion forces. The rev-vdW-DF2 value comes from single points in VASP on r²SCAN's structures and spins, at each charge within 0.5 eV of the lowest in r²SCAN. HSE06's and rev-vdW-DF2's formation energies haven't been checked against measurements. HSE06's value rests on elemental Y, and a hybrid is poorly suited to a metal with partly filled d bands. The shift of VASP's values is 0.25 eV downwards.", "r²SCAN": {"program": "VASP, shifted towards our DFT code", "charge": 1, "energy_eV": 9.22}, "HSE06": {"program": "our DFT code", "charge": 1, "energy_eV": 8.52, "by_charge_with_fermi_level_at_valence_band_top_eV": {"+1": 5.2, "−1": 14.41, "−3": 25.06, "−4": 30.64, "−5": 36.96}}, "rev-vdW-DF2": {"program": "VASP, shifted towards our DFT code", "charge": 1, "energy_eV": 8.93}, "agreement": {"on_the_sign": "they agree", "spread_eV": 0.7, "spread_as_percent_of_the_mean_size": 8}}, "explaining_quantities": {"about": "These are for the first supercell, and the charges that came out stable, except those whose energy is only an estimate. Each functional relaxes from the last one's structure, and stops once it's predicted to gain under 8 meV more (16 in r²SCAN, after its first step), so distances may be a few hundredths of an Å off its own minimum, or still the last one's. One k-point can split bonds that should be equal, by as much as 6% for a soft centre in a narrow gap, and so a splitting of that size doesn't show a real distortion. A guest's move off its site may be false too. Orbitals are Kohn–Sham ones at the supercell's one k-point, which misses the band edges, and count from that functional's own valence-band top with no correction for the cell's charge, so they aren't transition levels. The nearest atoms needn't all be bonded.", "host_band_edges_on_r²SCAN's_structure_with_the_mean_potentials_aligned": {"r²SCAN": {"valence_band_top_eV": 0.0, "conduction_band_bottom_eV": 5.5}, "HSE06": {"valence_band_top_eV": -0.74, "conduction_band_bottom_eV": 5.89}}, "host_static_permittivity_in_r²SCAN_principal_values": [11.8, 12.6, 12.6], "r²SCAN": {"moments_and_shares": "within VASP's atomic spheres", "nearest_atoms_of_the_replaced_atom_Å": {"O": [2.26, 2.26, 2.26, 2.27], "F": [2.42, 2.43, 2.43, 2.43]}, "by_charge": {"+1": {"nearest_atoms_Å": {"O": [1.28, 1.28, 1.33, 3.16], "Y": [2.81, 2.84], "F": [2.99, 3.13]}, "guest_off_its_site_Å": 1.25, "largest_move_of_a_host_atom_Å": 0.77, "the_cell's_moment_μB": 0, "highest_filled_orbital": {"eV": 0.2, "percent_on_the_guest": 0}, "lowest_empty_orbital": {"eV": 5.34, "percent_on_the_guest": 35}}, "-1": {"nearest_atoms_Å": {"O": [1.33, 1.33, 2.76, 2.89], "Y": [2.62, 2.75, 3.0], "F": [2.72]}, "guest_off_its_site_Å": 1.52, "largest_move_of_a_host_atom_Å": 0.45, "the_cell's_moment_μB": 0, "highest_filled_orbital": {"eV": 1.51, "percent_on_the_guest": 37}, "lowest_empty_orbital": {"eV": 4.67, "percent_on_the_guest": 38}}, "-2": {"nearest_atoms_Å": {"O": [1.42, 1.42, 2.8, 2.9], "Y": [2.38, 2.71, 2.83], "F": [2.78]}, "guest_off_its_site_Å": 1.64, "largest_move_of_a_host_atom_Å": 0.41, "the_cell's_moment_μB": 1, "moment_on_the_guest_μB": 0.37, "highest_filled_orbital": {"eV": 3.5, "percent_on_the_guest": 39}, "lowest_empty_orbital": {"eV": 5.27, "percent_on_the_guest": 24}}, "-3": {"nearest_atoms_Å": {"O": [1.27, 2.97], "Y": [2.37, 2.45, 2.51], "F": [2.82, 2.83, 2.94]}, "guest_off_its_site_Å": 1.94, "largest_move_of_a_host_atom_Å": 1.41, "the_cell's_moment_μB": 2, "moment_on_the_guest_μB": 0.52, "highest_filled_orbital": {"eV": 3.05, "percent_on_the_guest": 33}, "lowest_empty_orbital": {"eV": 4.35, "percent_on_the_guest": 24}}, "-4": {"nearest_atoms_Å": {"O": [1.34, 3.03], "Y": [2.26, 2.33, 2.38], "F": [2.89, 2.91, 2.95]}, "guest_off_its_site_Å": 1.99, "largest_move_of_a_host_atom_Å": 1.48, "the_cell's_moment_μB": 1, "moment_on_the_guest_μB": 0.25, "highest_filled_orbital": {"eV": 3.41, "percent_on_the_guest": 28}, "lowest_empty_orbital": {"eV": 4.54, "percent_on_the_guest": 20}}, "-5": {"nearest_atoms_Å": {"O": [1.61, 2.98], "Y": [2.22, 2.22, 2.23], "F": [2.91, 2.99, 3.01]}, "guest_off_its_site_Å": 2.28, "largest_move_of_a_host_atom_Å": 1.63, "the_cell's_moment_μB": 0, "highest_filled_orbital": {"eV": 3.32, "percent_on_the_guest": 35}, "lowest_empty_orbital": {"eV": 5.76, "percent_on_the_guest": 0}}}}, "HSE06": {"moments_and_shares": "Hirshfeld's and Voronoi's, in our DFT code", "nearest_atoms_of_the_replaced_atom_Å": {"O": [2.26, 2.26, 2.26, 2.26], "F": [2.43, 2.43, 2.43, 2.43]}, "by_charge": {"+1": {"nearest_atoms_Å": {"O": [1.27, 1.27, 1.31, 3.22], "Y": [2.8, 2.83], "F": [3.02, 3.1]}, "guest_off_its_site_Å": 1.27, "largest_move_of_a_host_atom_Å": 0.78, "the_cell's_moment_μB": 0, "highest_filled_orbital": {"eV": 0.14, "percent_on_the_guest": 0}, "lowest_empty_orbital": {"eV": 6.69, "percent_on_the_guest": 28}}, "-1": {"nearest_atoms_Å": {"O": [1.32, 1.32, 2.77, 2.88], "Y": [2.61, 2.75, 3.0], "F": [2.72]}, "guest_off_its_site_Å": 1.53, "largest_move_of_a_host_atom_Å": 0.45, "the_cell's_moment_μB": 0, "highest_filled_orbital": {"eV": 1.64, "percent_on_the_guest": 48}, "lowest_empty_orbital": {"eV": 6.01, "percent_on_the_guest": 40}}, "-3": {"nearest_atoms_Å": {"O": [1.27, 2.96], "Y": [2.37, 2.45, 2.5], "F": [2.81, 2.83, 2.95]}, "guest_off_its_site_Å": 1.95, "largest_move_of_a_host_atom_Å": 1.4, "the_cell's_moment_μB": 2, "moment_on_the_guest_μB": 0.88, "highest_filled_orbital": {"eV": 3.33, "percent_on_the_guest": 49}, "lowest_empty_orbital": {"eV": 5.49, "percent_on_the_guest": 38}}, "-4": {"nearest_atoms_Å": {"O": [1.33, 3.0], "Y": [2.25, 2.33, 2.37], "F": [2.89, 2.9, 2.96]}, "guest_off_its_site_Å": 2.01, "largest_move_of_a_host_atom_Å": 1.46, "the_cell's_moment_μB": 1, "moment_on_the_guest_μB": 0.43, "highest_filled_orbital": {"eV": 3.72, "percent_on_the_guest": 47}, "lowest_empty_orbital": {"eV": 5.66, "percent_on_the_guest": 36}}, "-5": {"nearest_atoms_Å": {"O": [1.61, 2.98], "Y": [2.22, 2.22, 2.22], "F": [2.9, 3.0, 3.01]}, "guest_off_its_site_Å": 2.28, "largest_move_of_a_host_atom_Å": 1.62, "the_cell's_moment_μB": 0, "highest_filled_orbital": {"eV": 3.59, "percent_on_the_guest": 56}, "lowest_empty_orbital": {"eV": 6.88, "percent_on_the_guest": 1}}}}, "DD-RSH-CAM": {"moments_and_shares": "Hirshfeld's and Voronoi's, in our DFT code", "nearest_atoms_of_the_replaced_atom_Å": {"O": [2.26, 2.26, 2.26, 2.26], "F": [2.43, 2.43, 2.43, 2.43]}, "by_charge": {"+1": {"nearest_atoms_Å": {"O": [1.25, 1.26, 1.29, 3.27], "Y": [2.79, 2.81], "F": [3.05, 3.06]}, "guest_off_its_site_Å": 1.32, "largest_move_of_a_host_atom_Å": 0.81, "the_cell's_moment_μB": 0, "highest_filled_orbital": {"eV": 0.16, "percent_on_the_guest": 0}, "lowest_empty_orbital": {"eV": 8.76, "percent_on_the_guest": 2}}, "-1": {"nearest_atoms_Å": {"O": [1.29, 1.3, 2.81, 2.87], "Y": [2.62, 2.75, 3.02], "F": [2.75]}, "guest_off_its_site_Å": 1.53, "largest_move_of_a_host_atom_Å": 0.48, "the_cell's_moment_μB": 0, "highest_filled_orbital": {"eV": 1.93, "percent_on_the_guest": 51}, "lowest_empty_orbital": {"eV": 8.17, "percent_on_the_guest": 35}}, "-3": {"nearest_atoms_Å": {"O": [1.26, 2.95], "Y": [2.38, 2.45, 2.5], "F": [2.8, 2.87, 2.97]}, "guest_off_its_site_Å": 1.97, "largest_move_of_a_host_atom_Å": 1.38, "the_cell's_moment_μB": 2, "moment_on_the_guest_μB": 0.92, "highest_filled_orbital": {"eV": 3.69, "percent_on_the_guest": 52}, "lowest_empty_orbital": {"eV": 7.54, "percent_on_the_guest": 37}}, "-4": {"nearest_atoms_Å": {"O": [1.33, 2.99], "Y": [2.25, 2.32, 2.36], "F": [2.88, 2.94, 2.99]}, "guest_off_its_site_Å": 2.03, "largest_move_of_a_host_atom_Å": 1.45, "the_cell's_moment_μB": 1, "moment_on_the_guest_μB": 0.45, "highest_filled_orbital": {"eV": 4.24, "percent_on_the_guest": 49}, "lowest_empty_orbital": {"eV": 7.62, "percent_on_the_guest": 34}}, "-5": {"nearest_atoms_Å": {"O": [1.61, 2.99], "Y": [2.22, 2.22, 2.22], "F": [2.93, 3.02, 3.03]}, "guest_off_its_site_Å": 2.27, "largest_move_of_a_host_atom_Å": 1.61, "the_cell's_moment_μB": 0, "highest_filled_orbital": {"eV": 4.08, "percent_on_the_guest": 58}, "lowest_empty_orbital": {"eV": 8.79, "percent_on_the_guest": 1}}}}}, "structure": {"host": {"relaxed_in": "r²SCAN", "relaxed_by": "our DFT code", "cell": {"a": 3.796, "c": 18.899}, "sites": [["Y", "6c", 0, 0, 0.2415], ["O", "6c", 0, 0, 0.1213], ["F", "6c", 0, 0, 0.3695]], "starting_structure": "a measured one from the Crystallography Open Database"}, "defect_in_r²SCAN": {"supercell_vectors_Å": [[7.592, -6.575, 0.0], [-7.592, -2.192, 6.3], [-1.898, -7.671, -6.3]], "the_16_nearest_atoms_from_the_guest_by_charge_Å": {"+1": [["O", -1.14, 0.39, 0.42], ["O", 1.15, 0.37, 0.41], ["O", -0.02, -0.71, -1.12], ["Y", 2.0, 0.44, -1.93], ["Y", -1.97, 0.43, -2.0], ["F", 0.05, 1.93, 2.28], ["F", 0.05, 1.37, -2.82], ["O", 0.06, -3.14, 0.41], ["Y", -1.79, 2.65, 1.07], ["O", 1.92, 2.52, -1.18], ["O", -1.92, 2.49, -1.27], ["Y", 1.85, 2.69, 1.08], ["F", -2.02, -1.84, 2.11], ["Y", 0.05, -3.02, -1.73], ["F", 2.16, -1.82, 2.14], ["F", 0.02, -0.66, 3.56]], "-1": [["O", -1.26, -0.13, 0.39], ["O", 0.33, -0.92, -0.9], ["Y", -1.58, 0.03, -2.09], ["F", 0.46, 1.46, 2.24], ["Y", -1.34, 2.2, 0.98], ["O", 2.73, 0.14, 0.34], ["O", -1.46, 2.11, -1.33], ["Y", 2.43, 0.04, -1.77], ["F", 0.46, 0.87, -2.91], ["Y", 2.28, 2.13, 0.96], ["O", 0.42, 3.35, 0.35], ["O", 2.3, 2.23, -1.33], ["F", -1.65, -2.29, 2.08], ["O", 0.46, -3.61, 0.36], ["F", 0.44, -1.05, 3.51], ["Y", -3.36, -1.18, 0.99]], "-2": [["O", 0.34, -1.08, -0.85], ["O", -1.31, -0.18, 0.5], ["Y", -1.5, 0.02, -1.85], ["Y", -1.33, 2.1, 1.08], ["F", 0.46, 1.38, 2.37], ["O", 2.74, 0.12, 0.53], ["Y", 2.36, 0.01, -1.56], ["O", -1.49, 2.18, -1.2], ["F", 0.48, 0.93, -2.78], ["Y", 2.29, 2.12, 1.13], ["O", 0.43, 3.32, 0.53], ["O", 2.32, 2.22, -1.16], ["F", -1.65, -2.32, 2.26], ["Y", 0.44, 3.23, -1.71], ["Y", -3.31, -1.18, 1.12], ["O", -3.33, -1.11, -1.16]], "-3": [["O", 1.05, 0.6, -0.4], ["Y", -1.88, -1.38, 0.45], ["Y", 0.06, -0.25, -2.44], ["Y", 2.02, -1.41, 0.48], ["F", -2.18, 0.65, 1.67], ["F", 0.03, -2.45, 1.43], ["F", 2.3, 0.58, 1.74], ["O", -1.87, -1.41, -1.83], ["O", 1.95, -1.47, -1.81], ["O", -0.01, 1.93, -2.35], ["F", 0.01, 1.89, 3.04], ["O", -2.05, 3.05, -0.13], ["F", -1.84, -1.48, 2.9], ["F", 1.86, -1.49, 2.94], ["O", 2.16, 3.12, -0.13], ["O", -3.81, -0.36, -0.14]], "-4": [["O", 1.12, 0.56, -0.47], ["Y", -1.82, -1.26, 0.47], ["Y", 0.0, -0.18, -2.33], ["Y", 1.91, -1.31, 0.54], ["F", -2.2, 0.73, 1.72], ["F", -0.02, -2.48, 1.53], ["F", 2.24, 0.66, 1.81], ["O", -1.95, -1.42, -1.82], ["O", 1.96, -1.46, -1.8], ["O", -0.07, 2.02, -2.31], ["F", -0.03, 1.92, 3.1], ["O", -2.11, 3.12, -0.07], ["F", -1.88, -1.41, 2.96], ["F", 1.81, -1.42, 3.01], ["O", 2.11, 3.17, -0.06], ["O", -3.85, -0.3, -0.08]], "-5": [["O", 1.32, 0.76, -0.54], ["Y", -0.01, 0.0, -2.22], ["Y", -0.03, 2.16, 0.53], ["Y", 1.86, -1.13, 0.47], ["F", 0.21, -2.36, 1.68], ["O", -0.12, 2.35, -1.84], ["F", -2.0, 1.41, 1.72], ["F", 1.98, 1.39, 1.8], ["O", 2.02, -1.26, -1.91], ["O", -1.95, -1.16, -2.12], ["F", 1.91, -0.99, 2.91], ["F", -0.03, 2.21, 3.04], ["F", -1.95, -1.04, 3.08], ["O", 3.87, -0.01, 0.01], ["O", 1.91, -3.37, -0.1], ["O", -1.96, 3.36, -0.06]]}}}, "notes": {"on all the methods": ["Charges from +1 to −5 were calculated, in a supercell of 66 atoms whose images lie 10.0 Å apart. There, at one mean-value k-point, away from Γ, VASP relaxed 146 defect structures with PBEsol, and then, with r²SCAN, the best at each charge that the defect held. A relaxation stops, often at its first step in the second functional, once it is predicted to gain under 4 meV more in the first or 8 meV in the second (16 after its first step), and that gain is counted. One that runs out of steps may have up to 50 meV left. The size correction (after Kumagai and Oba) uses a static permittivity of 11.8 to 12.6 by axis. Of the structures in PBEsol, 84 began from random distortions, at charges of +1, 0, −1, −2, −3, −4 and −5. Where PBEsol left other forms near the best there, the lowest few were relaxed in r²SCAN too. Last, ten in PBEsol began from the best structure of a nearby charge. That stage, with its finds carried to nearby charges, lowered the first supercell's own state by 0.77 eV at −3 and 0.47 eV at −4. Since the first supercell's size can decide between close structures, one more of them, at a charge of −5, was relaxed in r²SCAN in a larger one too. No clearly lower state came of that.", "Only the nearest neighbours are listed, so longer bonds may be left out.", "Every value leaves out spin–orbit coupling, which in r²SCAN hardly changes the host's gap.", "The host was relaxed with its symmetry kept. On a coarser k-mesh that both codes took, VASP's gap with the supercell's PAW files differs from our DFT code's in HSE06 by −0.002 eV (+0.0%), and in DD-RSH-CAM by +0.013 eV (+0.2%).", "DD-RSH-CAM's share of exact exchange comes from the electronic permittivity in r²SCAN, and wasn't made self-consistent. Fitted to the screening in the random-phase approximation on r²SCAN's bands, its inverse range is 1.47 Å⁻¹.", "The search can still miss a lower structure. In 91 settled defects of a random sample, twelve further random starting structures at each charge that they held lowered the least energy at some Fermi level by over 0.1 eV in 11, in r²SCAN's first supercell. The median of those falls was 0.4 eV (17% of the gap), and the largest 1.9 eV. Counting unstable charges too, 27 of 424 states fell by over 0.1 eV. This record's values include no such further random structures.", "At a charge of −4, the stage with random starts replaced the search's earlier state, for a gain of under 0.5 eV. That earlier state didn't go on to any larger supercell or hybrid, where it could be the lower. ", "To scale any error here, 0.1 eV is 1.5% of this crystal's gap in HSE06. The tests and other runs of ours that the methods' notes cite mostly used earlier builds of the programs."], "on r²SCAN": ["Aligned by the mean electrostatic potential, HSE06's valence-band top lies 0.74 eV below r²SCAN's, and its conduction-band bottom 0.39 eV above r²SCAN's, whose gap is 5.50 eV with the supercell's settings. Unless it is said below, a deep level stays put while those edges move, so its depth changes by that edge's shift.", "With r²SCAN, VASP also relaxed the states that are stable or nearly so in a larger supercell, of 132 atoms whose images lie 12.8 Å apart, and corrected them likewise. That changed their energies by +0.10 eV at +1, +0.06 eV at 0, +0.08 eV at −1, +0.07 eV at −2, +0.01 eV at −3, +0.05 eV at −4 and +0.29 eV at −5. The results include those changes, while the structures and the relaxation that follows a capture are the first cell's. Any other charge takes the change of the nearest one that was repeated. Counting from the valence-band top, the first cell alone gave (+1/−1) at 4.39 eV; (−1/−2) at 5.16 eV; (−2/−3) at 5.22 eV; (−3/−4) at 5.46 eV; (−4/−5) at 6.03 eV. A still larger cell might move (−4/−5) by up to as much again, either way.", "The level (+1/−1) takes more than one electron at once (negative U), and there the charge 0 lies 0.46 eV higher.", "At a charge of +1, it has 3 O at 1.28 to 1.33 Å, where Y had 4 O at 2.26 Å and 4 F at 2.43 Å (of which 1 O is now 3.16 Å away and 4 F are now 2.99 to 3.62 Å away), and lies 1.2 Å off the site, and 2 O atoms have moved 0.7 to 0.8 Å towards the defect's site. At a charge of −1, it has 2 O at 1.33 Å, where Y had 4 O at 2.26 Å and 4 F at 2.43 Å (of which 2 O are now 2.76 to 3.66 Å away and 4 F are now 2.72 to 3.98 Å away), and lies 1.5 Å off the site. At a charge of −2, with one unpaired electron and 74% of the atoms' spin on one C and one Y, it has 2 O at 1.42 Å, where Y had 4 O at 2.26 Å and 4 F at 2.43 Å (of which 2 O are now 2.80 to 3.71 Å away and 4 F are now 2.78 to 4.08 Å away), and lies 1.6 Å off the site. At a charge of −3, with two unpaired electrons and 65% of the atoms' spin on one C and one O, it has 1 O at 1.27 Å, where Y had 4 O at 2.26 Å and 4 F at 2.43 Å (of which 3 O are now 3.04 to 3.80 Å away and 4 F are now 2.82 to 4.55 Å away), and lies 1.9 Å off the site, and one O atom has moved 1.4 Å off its site. At a charge of −4, with one unpaired electron and 62% of the atoms' spin on one C and one O, it has 1 O at 1.34 Å, where Y had 4 O at 2.26 Å and 4 F at 2.43 Å (of which 3 O are now 3.07 to 3.81 Å away and 4 F are now 2.89 to 4.61 Å away), and lies 2.0 Å off the site, and one O atom has moved 1.5 Å off its site.", "At a charge of −1 the defect can capture a hole from the valence-band top, which frees 3.92 eV. The atoms then move, by 7.6 amu^½ Å in mass-weighted distance, and give 2.52 eV to phonons, so the emission peaks at 1.40 eV. Of that relaxation, 0.44 eV is the correction for the cell's size, mostly for the ions' polarisation beyond it. The motion and its forces are only those within the cell. Any error in HSE06's gap passes into these energies. So this capture's relaxation probably includes a step from one well to another, which one pair of parabolas doesn't describe, and no phonon energy, Huang–Rhys factor, barrier or width is given. This capture is at the level (0/−1), 3.92 eV above the valence-band top and 2.72 eV below the conduction-band bottom. That isn't among the levels above, since the state at a charge of 0 misses being stable by 0.46 eV where it comes nearest. In that state, with one unpaired electron and 63% of the atoms' spin on one C, it has 3 O at 1.37 to 1.43 Å, where Y had 4 O at 2.26 Å and 4 F at 2.43 Å (of which 1 O is now 3.04 Å away and 4 F are now 3.02 to 3.47 Å away), and lies 1.0 Å off the site, and 2 O atoms have moved 0.7 to 0.8 Å towards the defect's site. The hole is taken from its band's edge, though by this method it first traps itself in this crystal, by 0.97 eV, which would lower the zero-phonon line by as much. In our tests of an earlier version of this method in GaN, emission peaks were 0.15 to 0.9 eV too low, or 4 to 26% of its gap.", "At a charge of −5 the correction for the cell's size is 4.5 eV. It takes the charge as a point, and hasn't been tested here at so high a charge, so what rests on that state is less sure than usual.", "F₂ and O₂ are taken as no richer than at 1000 K and 1 bar, and all else is at 0 K. With the Fermi level less than 0.35 eV above the valence-band top, or less than 0.59 eV below the conduction-band bottom, its energy is below zero, so it would form until it had pushed the Fermi level back.", "The size correction reaches 4.5 eV in the first supercell, so the energy at a charge of −3, −4 and −5 is less sure. The level (−4/−5) lies inside r²SCAN's own conduction band, and would leave the gap if it moved with that edge to HSE06's. By this method, the last electron at a charge of −5 is bound hardly more deeply, if at all, than one that traps itself in the perfect crystal, which gains perhaps 0.66 eV with its self-interaction avoided. So it may belong or pass to the host, and that charge may not be stable. The charge −2 is stable by only 0.01 eV, which is within this method's error, so it may not be stable at all. Its structure at a charge of −5 isn't described here, and may differ by bonds that are broken or made. HSE06 often makes so wide a gap too narrow, by a few tenths of an eV or, in the widest, by over 2 eV, so levels may lie further from one edge or both than is given, and one just inside the true gap may be missed. The edges' error also passes into the formation energies of charged states, and of those with a shallow or localised carrier.", "The chemical potentials rest on energies at 0 K in r²SCAN, by our DFT code, of the elements, the host and any competing phases, each relaxed within its symmetry and searched for lower magnetic states in small cells. Those phases were picked from lists of known and predicted crystals by earlier calculations and learned potentials' estimates, so one may have been missed. Unmeasured cells that seem to be only the host with a little of the guest weren't counted.", "The potentials depend on a compound of which our lists have no measured structure. If it isn't really so stable, the defect would usually cost less.", "At a charge of −4 it has moved so far that it is really an interstitial beside a vacancy."], "on HSE06": ["Our DFT code then relaxed the perfect cell and eight of the defect's structures in HSE06, on the same lattice. The perfect cell's atoms moved by up to 0.01 Å, which gained 0.02 eV, and the defect's structures were given the same moves beforehand. The valence-band top and the gap of 6.64 eV are HSE06's by our DFT code for the crystal's own cell, whose atoms were relaxed likewise, but on a k-mesh and with its symmetry kept. That hardly changed the gap.", "At each structure's end our DFT code searched for a lower electronic state, with the net spin free. The atoms were held in that search, so it can miss a state that is lower only once they have moved. For the states that count it found none more than 0.03 eV lower.", "With r²SCAN, VASP also relaxed the states that are stable or nearly so in a larger supercell, of 132 atoms whose images lie 12.8 Å apart, and corrected them likewise. That changed their energies by +0.10 eV at +1, +0.06 eV at 0, +0.08 eV at −1, +0.07 eV at −2, +0.01 eV at −3, +0.05 eV at −4 and +0.29 eV at −5. HSE06 wasn't run in that cell, and its energies at those charges are given the same changes. A still larger cell might move a level by up to as much again, either way. Any other charge takes the change of the nearest one that was repeated.", "As the Fermi level rises through the gap, the defect's charge goes from +1 to −1, then −3, then −4, then −5. (+1/−1) lies 4.60 eV above the valence-band top and 2.04 eV below the conduction-band bottom. It takes more than one electron at once (negative U), and there the charge 0 lies 0.57 eV higher. (−1/−3) lies 5.33 eV above the valence-band top and 1.31 eV below the conduction-band bottom. It takes more than one electron at once, but there the charge −2 lies 0.07 eV higher, so near that a negative U isn't shown. (−3/−4) lies 5.58 eV above the valence-band top and 1.06 eV below the conduction-band bottom. (−4/−5) lies 6.32 eV above the valence-band top and 0.32 eV below the conduction-band bottom.", "Counting from the valence-band top, the study from r²SCAN's energies, in the same gap, has (+1/−1) at 4.38 eV; (−1/−2) at 5.14 eV; (−2/−3) at 5.15 eV; (−3/−4) at 5.50 eV; (−4/−5) at 6.27 eV.", "At a charge of +1, it has 3 O at 1.27 to 1.31 Å, where Y had 4 O at 2.26 Å and 4 F at 2.43 Å (of which 1 O is now 3.22 Å away and 4 F are now 3.02 to 3.71 Å away), and lies 1.3 Å off the site, and 2 O atoms have moved 0.7 to 0.8 Å towards the defect's site. At a charge of −1, it has 2 O at 1.32 Å, where Y had 4 O at 2.26 Å and 4 F at 2.43 Å (of which 2 O are now 2.77 to 3.67 Å away and 4 F are now 2.72 to 3.99 Å away), and lies 1.5 Å off the site. At a charge of −3, with two unpaired electrons and 64% of the atoms' spin on one C and one O, it has 1 O at 1.27 Å, where Y had 4 O at 2.26 Å and 4 F at 2.43 Å (of which 3 O are now 3.05 to 3.82 Å away and 4 F are now 2.83 to 4.57 Å away), and lies 1.9 Å off the site, and one O atom has moved 1.4 Å off its site. At a charge of −4, with one unpaired electron and 61% of the atoms' spin on one C and one O, it has 1 O at 1.33 Å, where Y had 4 O at 2.26 Å and 4 F at 2.43 Å (of which 3 O are now 3.08 to 3.84 Å away and 4 F are now 2.90 to 4.63 Å away), and lies 2.0 Å off the site, and one O atom has moved 1.5 Å off its site. At a charge of −5, it has 1 O at 1.61 Å, where Y had 4 O at 2.26 Å and 4 F at 2.43 Å (of which 3 O are now 3.10 to 4.05 Å away and 4 F are now 2.90 to 4.91 Å away), and lies 2.3 Å off the site, and one O atom has moved 1.6 Å away from the defect's site.", "The defect's own relaxation in HSE06 gained 0.04 eV at +1, 0.02 eV at 0, 0.02 eV at −1, 0.01 eV at −2, 0.01 eV at −3, 0.01 eV at −4 and 0.01 eV at −5.", "The following capture's numbers are only for information, and aren't settled, since one of its two states isn't counted as stable. At a charge of −3 the defect can capture a hole from the valence-band top, which frees 5.26 eV. The atoms then move, by 9.0 amu^½ Å in mass-weighted distance, and give 1.92 eV to phonons, so the emission peaks at 3.34 eV. Of that relaxation, 0.42 eV is the correction for the cell's size, mostly for the ions' polarisation beyond it. The motion and its forces are only those within the cell. Any error in HSE06's gap passes into these energies. So this capture's relaxation probably includes a step from one well to another, which one pair of parabolas doesn't describe, and no phonon energy, Huang–Rhys factor, barrier or width is given. The two charges' structures weren't found in matching places and orientations, and copies that are alike in the crystal can differ in energy in this supercell at its one k-point. So the final state was relaxed again from its copy nearest the initial structure, and ended 0.11 eV higher. The relaxation above is to the state as first found, and is unsure by at least that difference, which is 6% of it. This capture is at the level (−2/−3), 5.26 eV above the valence-band top and 1.38 eV below the conduction-band bottom. That isn't among the levels above, since the state at a charge of −2 misses being stable by 0.07 eV where it comes nearest. In that state, with one unpaired electron and 50% of the atoms' spin on one C, it has 2 O at 1.41 Å, where Y had 4 O at 2.26 Å and 4 F at 2.43 Å (of which 2 O are now 2.81 to 3.73 Å away and 4 F are now 2.79 to 4.09 Å away), and lies 1.6 Å off the site.", "At a charge of −5 the correction for the cell's size is 4.2 eV. It takes the charge as a point, and hasn't been tested here at so high a charge, so what rests on that state is less sure than usual.", "In the study in r²SCAN, the last electron at a charge of −5 is bound hardly more deeply, if at all, than one that traps itself in the perfect crystal, which gains perhaps 0.66 eV with its self-interaction avoided. So it may belong or pass to the host, and that charge may not be stable. HSE06 often makes so wide a gap too narrow, by a few tenths of an eV or, in the widest, by over 2 eV, so levels may lie further from one edge or both than is given, and one just inside the true gap may be missed.", "The search can miss holes that are trapped on separate anions, and the hybrid was given a further start for them only where its notes say so, on one choice of atoms. So a state with several holes may lie lower than any here, by some tenths of an eV or more, which would move or add levels on the valence band's side.", "At a charge of −4 and −5 it has moved so far that it is really an interstitial beside a vacancy."], "on DD-RSH-CAM": ["Our DFT code then relaxed the perfect cell and eight of the defect's structures in DD-RSH-CAM, on the same lattice. The perfect cell's atoms moved by up to 0.01 Å, which gained 0.02 eV, and the defect's structures were given the same moves beforehand. The valence-band top and the gap of 8.52 eV are DD-RSH-CAM's by our DFT code for the crystal's own cell, whose atoms were relaxed likewise, but on a k-mesh and with its symmetry kept. That hardly changed the gap. DD-RSH-CAM's share of exact exchange falls from 100% at short range to 31% at long range, which is the inverse of the crystal's electronic permittivity, and is half way between at 0.3 Å.", "At each structure's end our DFT code searched for a lower electronic state, with the net spin free. The atoms were held in that search, so it can miss a state that is lower only once they have moved. For the states that count it found none more than 0.03 eV lower.", "With r²SCAN, VASP also relaxed the states that are stable or nearly so in a larger supercell, of 132 atoms whose images lie 12.8 Å apart, and corrected them likewise. That changed their energies by +0.10 eV at +1, +0.06 eV at 0, +0.08 eV at −1, +0.07 eV at −2, +0.01 eV at −3, +0.05 eV at −4 and +0.29 eV at −5. DD-RSH-CAM wasn't run in that cell, and its energies at those charges are given the same changes. A still larger cell might move a level by up to as much again, either way. Any other charge takes the change of the nearest one that was repeated.", "As the Fermi level rises through the gap, the defect's charge goes from +1 to −1, then −3, then −4, then −5. (+1/−1) lies 5.95 eV above the valence-band top and 2.58 eV below the conduction-band bottom. It takes more than one electron at once (negative U), and there the charge 0 lies 0.59 eV higher. (−1/−3) lies 6.64 eV above the valence-band top and 1.89 eV below the conduction-band bottom. It takes more than one electron at once (negative U), and there the charge −2 lies 0.15 eV higher. (−3/−4) lies 6.88 eV above the valence-band top and 1.64 eV below the conduction-band bottom. (−4/−5) lies 7.61 eV above the valence-band top and 0.92 eV below the conduction-band bottom.", "Counting from the valence-band top, the study from r²SCAN's energies, in HSE06's gap of 6.6 eV, has (+1/−1) at 4.38 eV; (−1/−2) at 5.14 eV; (−2/−3) at 5.15 eV; (−3/−4) at 5.50 eV; (−4/−5) at 6.27 eV. That puts (+1/−1) 2.26 eV, (−1/−2) 1.50 eV, (−2/−3) 1.48 eV, (−3/−4) 1.14 eV and (−4/−5) 0.37 eV below HSE06's conduction-band bottom.", "At a charge of +1, it has 3 O at 1.25 to 1.29 Å, where Y had 4 O at 2.26 Å and 4 F at 2.43 Å (of which 1 O is now 3.27 Å away and 4 F are now 3.05 to 3.78 Å away), and lies 1.3 Å off the site, and 2 O atoms have moved 0.8 Å towards the defect's site. At a charge of −1, it has 2 O at 1.30 Å, where Y had 4 O at 2.26 Å and 4 F at 2.43 Å (of which 2 O are now 2.81 to 3.72 Å away and 4 F are now 2.75 to 4.04 Å away), and lies 1.5 Å off the site. At a charge of −3, with two unpaired electrons and 67% of the atoms' spin on one C and one O, it has 1 O at 1.26 Å, where Y had 4 O at 2.26 Å and 4 F at 2.43 Å (of which 3 O are now 3.07 to 3.87 Å away and 4 F are now 2.87 to 4.63 Å away), and lies 2.0 Å off the site, and one O atom has moved 1.4 Å off its site. At a charge of −4, with one unpaired electron and 63% of the atoms' spin on one C and one O, it has 1 O at 1.33 Å, where Y had 4 O at 2.26 Å and 4 F at 2.43 Å (of which 3 O are now 3.09 to 3.89 Å away and 4 F are now 2.94 to 4.69 Å away), and lies 2.0 Å off the site, and one O atom has moved 1.4 Å off its site. At a charge of −5, it has 1 O at 1.61 Å, where Y had 4 O at 2.26 Å and 4 F at 2.43 Å (of which 3 O are now 3.13 to 4.08 Å away and 4 F are now 2.93 to 4.94 Å away), and lies 2.3 Å off the site, and one O atom has moved 1.6 Å away from the defect's site.", "The defect's own relaxation in DD-RSH-CAM gained 0.17 eV at +1, 0.10 eV at 0, 0.11 eV at −1, 0.07 eV at −2, 0.07 eV at −3, 0.07 eV at −4 and 0.06 eV at −5.", "The following capture's numbers are only for information, and aren't settled, since one of its two states isn't counted as stable. At a charge of −3 the defect can capture a hole from the valence-band top, which frees 6.49 eV. The atoms then move, by 9.1 amu^½ Å in mass-weighted distance, and give 2.01 eV to phonons, so the emission peaks at 4.48 eV. Of that relaxation, 0.45 eV is the correction for the cell's size, mostly for the ions' polarisation beyond it. The motion and its forces are only those within the cell. Any error in DD-RSH-CAM's gap passes into these energies. So this capture's relaxation probably includes a step from one well to another, which one pair of parabolas doesn't describe, and no phonon energy, Huang–Rhys factor, barrier or width is given. The two charges' structures weren't found in matching places and orientations, and copies that are alike in the crystal can differ in energy in this supercell at its one k-point. So the final state was relaxed again from its copy nearest the initial structure, and ended 0.13 eV higher. The relaxation above is to the state as first found, and is unsure by at least that difference, which is 6% of it. This capture is at the level (−2/−3), 6.49 eV above the valence-band top and 2.04 eV below the conduction-band bottom. That isn't among the levels above, since the state at a charge of −2 misses being stable by 0.15 eV where it comes nearest. In that state, with one unpaired electron and 52% of the atoms' spin on one C, it has 2 O at 1.40 Å, where Y had 4 O at 2.26 Å and 4 F at 2.43 Å (of which 2 O are now 2.85 to 3.78 Å away and 4 F are now 2.83 to 4.15 Å away), and lies 1.7 Å off the site.", "At a charge of −5 the correction for the cell's size is 4.2 eV. It takes the charge as a point, and hasn't been tested here at so high a charge, so what rests on that state is less sure than usual.", "In the study in r²SCAN, the last electron at a charge of −5 is bound hardly more deeply, if at all, than one that traps itself in the perfect crystal, which gains perhaps 0.66 eV with its self-interaction avoided. So it may belong or pass to the host, and that charge may not be stable. In our tests on oxides of Zn, Cd or main-group metals, DD-RSH-CAM's gap was usually wider than the measured one, in nine of them by 0.7 eV on average. So this gap may be too wide, and levels may lie nearer one edge or both than is given.", "The search can miss holes that are trapped on separate anions, and the hybrid was given a further start for them only where its notes say so, on one choice of atoms. So a state with several holes may lie lower than any here, by some tenths of an eV or more, which would move or add levels on the valence band's side.", "At a charge of −3, −4 and −5 it has moved so far that it is really an interstitial beside a vacancy."]}, "run_times": ["HSE06 single point, with a search for lower states, in our DFT code, 2 runs (66 atoms): 251 to 710 s each on 8 vCPUs (AMD EPYC, Intel Xeon).", "HSE06 relaxation, with a search for lower states, in our DFT code, 10 runs (66 atoms): 174 to 2,736 s each on 8 vCPUs (AMD EPYC, Intel Xeon).", "HSE06 band edges of the host in our DFT code (6 atoms): 12 s on 16 vCPUs (AMD EPYC).", "HSE06 relaxation of the host's own cell in our DFT code (6 atoms): 43 s on 8 vCPUs (AMD EPYC).", "HSE06 band edges of the host in our DFT code (6 atoms): 22 s on 8 vCPUs (AMD EPYC).", "DD-RSH-CAM single point, with a search for lower states, in our DFT code, 2 runs (66 atoms): 415 to 694 s each on 8 vCPUs (AMD EPYC).", "DD-RSH-CAM relaxation, with a search for lower states, in our DFT code, 10 runs (66 atoms): 368 to 3,307 s each on 8 vCPUs (AMD EPYC, Intel Xeon).", "DD-RSH-CAM band edges of the host in our DFT code (6 atoms): 27 s on 16 vCPUs (AMD EPYC).", "DD-RSH-CAM relaxation of the host's own cell in our DFT code (6 atoms): 59 s on 8 vCPUs (AMD EPYC).", "DD-RSH-CAM band edges of the host in our DFT code (6 atoms): 104 s on 8 vCPUs (Intel Xeon).", "HSE06 single point of a reference in our DFT code, 2 runs (2 to 4 atoms): 24 to 32 s each on 8 vCPUs (AMD EPYC).", "r²SCAN single point, with a search for lower states, in our DFT code, 7 runs (66 atoms): 31 to 118 s each on 8 vCPUs (AMD EPYC, Intel Xeon).", "r²SCAN single point of a reference in our DFT code, 2 runs (2 to 4 atoms): 4 to 7 s each on 8 vCPUs (AMD EPYC).", "G₀W₀ of the host in our DFT code (6 atoms): 42 s on 16 vCPUs (AMD EPYC).", "G₀W₀ of a doped supercell in our DFT code, 3 runs (66 atoms): 47 to 101 s each on 16 vCPUs (AMD EPYC, Intel Xeon)."]}